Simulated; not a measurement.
{"film": "amorphous ZrSiO₄", "guest": "Cs", "charge": "+1", "method": "Plane-wave PAW DFT in our DFT code, at Γ, in fixed periodic cells with one added atom of the guest. Many starts were proposed by a learned potential, and r²SCAN found every structure here, with a cutoff of 330 eV, coarse grids and a held total spin. Energies are single points at those structures, with a free spin and the program's search for lower electronic states, in r²SCAN, r²SCAN+rVV10 and PBEsol at 570 eV, and in HSE06 and DD-PBE0 at 510 eV. (The cutoffs are smooth, and the program's warnings quote their upper ends, 10% higher.) Another method may prefer another site, spin or path than r²SCAN's. DD-PBE0 is PBE0 with 1/ε∞ of exact exchange, here 0.3. A full shell with a wide gap was tested for a magnetic state only in r²SCAN. There is no spin–orbit coupling, and no thermal or zero-point term. A cell's highest filled and lowest empty Kohn–Sham levels are given where they lie at the guest, shifted for its images, which can put them outside the gap.", "cells": "The film is modelled by 6 periodic cells, with no surface, which were chosen from 8 for a low energy, a wide gap and few dangling bonds. First the learned potential PET-MAD-S 1.6 quenched them from the melt at a median rate of about 70 K/ps, with springs to keep hot anions from pairing. r²SCAN, in an earlier build of our DFT code, then aged each by keeping whichever of over 100 local disturbances lowered it, and r²SCAN+rVV10 relaxed it to zero stress. This record uses 2 of them.", "check_against_measurements": "This film and charge haven't been checked. In the method's main check, which it missed, singly charged ions' barriers in SiO₂ and As₂Se₃ were about a quarter too low. Six looser comparisons were from 56% too low to 31% too high, and four disputed or doubtful measurements were missed by factors of 2 to 9.", "known_errors": "Cells' barriers scatter by a median 21% of their mean. A missed chain leaves a barrier too high, and a missed site too low. Searched twice as hard from another seed, 11 barriers under 2.8 eV moved by a mean of 7% (37% at worst). Higher ones are usually too high: 11 moved by a mean of 12% (39% at worst), mostly downwards. The RPA, at r²SCAN's structures, differed from 113 full shells' barriers by a mean of 4%, and VASP's r²SCAN from 14 barriers by 1%. In cells four times as large, 9 barriers at charge +1 moved by a mean of 1.4%, and 3 other saddles weren't found again. Real films have rarer and deeper traps, and other defects, than a few small cells do.", "film_alone": {"atoms_in_a_cell": {"O": 72, "Si": 18, "Zr": 18}, "density_g_per_cm3": 3.84, "r²SCAN_permittivity_at_Γ_as_a_median_of_three_cells": {"static": 10.43, "optical": 3.29}, "gap_at_Γ_eV": {"r²SCAN": 4.34, "r²SCAN+rVV10": 4.32, "PBEsol": 3.81, "HSE06": 5.51, "DD-PBE0": 6.78}}, "definitions": "A cell's barrier is the highest top on the lowest chain of hops found that takes the guest from its lowest site to a site at least 10 Å away, and counts from the lowest site. The search, in r²SCAN, pulled the guest from the low sites in many directions, ran elastic bands between some of them, converged the saddles that mattered, and relaxed to both sides of each. The other methods were run only at the first site and r²SCAN's one or two highest tops, so they can miss their own highest. It's that atom's own barrier, with no field and no other defect. The charge is the whole cell's, and the barrier has no correction for its images. The film's strain energy is that of its atoms as they stand, with the guest taken away, over the untouched film. Its lasting change compares the last site with the first, each emptied and relaxed. Two of the film's atoms count as bonded up to 0.33 Å over their covalent radii's sum, unless both are Si, Ge, B or P and they share two or more N, O or C neighbours. A bond is listed as broken or made only if their distance also changes by over 0.5 Å, and a metal's contacts with metals, Si or Ge aren't listed.", "this_charge's_mean_energy_over_the_stablest_at_mid-gap_eV": {"r²SCAN": 0.0, "HSE06": 0.0}, "mean_barrier_eV": {"r²SCAN": 4.12, "r²SCAN+rVV10": 4.1, "PBEsol": 3.62, "HSE06": 4.01, "DD-PBE0": 4.02}, "methods_spread_percent_of_r²SCAN's": 12, "methods_agree_on_the_cells'_order": true, "rates": {"about": "log₁₀ of the rate a second of such a move, from each method's mean barrier, with an assumed prefactor of 10¹³ a second, no field, and the film and the charge unchanged. An error of 0.2 eV is 1.5 powers of ten at 400 °C.", "100 °C": {"r²SCAN": -42.6, "r²SCAN+rVV10": -42.4, "PBEsol": -35.9, "HSE06": -41.2, "DD-PBE0": -41.3, "r²SCAN's_slowest_and_fastest_cells": [-48.4, -37.0]}, "400 °C": {"r²SCAN": -17.8, "r²SCAN+rVV10": -17.7, "PBEsol": -14.1, "HSE06": -17.0, "DD-PBE0": -17.1, "r²SCAN's_slowest_and_fastest_cells": [-21.0, -14.7]}}, "by_cell": {"cell 1": {"search": "10 paths that a learned potential proposed, 180 pulls and 7 bands met 51 sites and 36 converged saddles, in 10,510 force calls, of which the last 4,871 gained little or nothing.", "barrier_eV": {"r²SCAN": 3.7, "r²SCAN+rVV10": 3.7, "PBEsol": 3.25, "HSE06": 3.55, "DD-PBE0": 3.54}, "r²SCAN": {"lowest_site": {"film's_bonds_changed": {"broken": {"Zr–O": 1}, "made": {"Zr–O": 2}}, "neighbours_Å": "O 2.74, O 2.75, O 2.92, O 3.01, O 3.08, O 3.15, O 3.37, O 3.43, O 3.44, O 3.56", "guest's_Bader_charge_e": 0.88, "cell's_moment_μB": 0, "film's_strain_energy_eV": 0.47, "atoms_within_3.6_Å_of_the_guest_xyz": "O -1.96 1.58 1.06; O 0.90 -1.94 -1.72; O 1.72 1.14 -2.06; O 1.93 -0.47 2.27; O -0.07 1.19 2.84; O -2.92 0.18 -1.16; Si 0.67 -0.22 3.26; O 0.42 -3.32 0.35; O -2.14 -2.59 0.71; O -0.41 -1.40 3.11; Si -1.49 1.88 2.56; Si 1.57 -3.07 -0.78; O 3.52 0.48 -0.14; O -0.09 0.04 -3.57; Si 3.00 1.55 -1.23"}, "highest_top": {"distance_from_the_lowest_site_Å": 9.1, "film's_bonds_changed_since_then": {"broken": {"Zr–O": 4}, "made": {"Zr–O": 5}}, "neighbours_Å": "O 2.65, O 2.75, O 2.78, O 2.81, O 2.83, O 2.88, Zr 3.00, O 3.52, O 3.53", "guest's_Bader_charge_e": 0.85, "cell's_moment_μB": 0, "film's_strain_energy_eV": 2.56, "atoms_within_3.6_Å_of_the_guest_xyz": "O 0.91 -0.75 2.38; O 1.20 -2.45 0.34; O -2.46 0.91 -0.93; O -0.41 2.74 -0.48; O 0.06 1.04 -2.63; O 2.80 0.33 -0.58; Zr -2.19 1.55 1.34; Si 1.68 -2.01 1.82; Zr 2.23 0.58 -2.54; O -1.06 1.15 3.07; O -1.94 -1.31 -2.64; O -1.98 -2.91 0.17; Zr -0.22 -3.56 -0.42"}, "hops": [{"top_eV": 3.04, "neighbours_at_the_top_Å": "O 2.68, O 2.69, O 2.73, O 2.80, O 3.02, O 3.14, Zr 3.24, O 3.46", "next_site_eV": 0.42, "neighbours_there_Å": "O 2.79, O 2.86, O 2.91, O 3.01, O 3.02, O 3.05, O 3.12, O 3.15, Si 3.17, O 3.29, O 3.43, O 3.63", "guest_moves_Å": 4.8, "film's_largest_move_Å": 0.6}, {"top_eV": 3.32, "top_is": "the highest point of a pull or a band, as no saddle converged", "neighbours_at_the_top_Å": "O 2.50, O 2.66, O 2.66, O 2.75, O 2.82, O 2.87, O 3.04, O 3.22, O 3.27", "next_site_eV": 0.56, "neighbours_there_Å": "O 2.73, O 2.90, O 2.98, O 3.00, O 3.05, O 3.08, O 3.21, O 3.33, O 3.34, O 3.44, O 3.50, O 3.56", "guest_moves_Å": 0.4, "film's_largest_move_Å": 1.3, "lesser_sites_passed": 2}, {"top_eV": 3.41, "neighbours_at_the_top_Å": "O 2.54, O 2.72, O 2.73, O 2.77, O 2.96, O 3.07, Zr 3.23", "next_site_eV": 2.11, "neighbours_there_Å": "O 2.59, O 2.71, O 2.81, O 2.85, O 2.90, O 2.94, O 3.05, Zr 3.17, O 3.21, O 3.25, O 3.27", "guest_moves_Å": 5.1, "film's_largest_move_Å": 0.9, "lesser_sites_passed": 1}, {"top_eV": 3.7, "neighbours_at_the_top_Å": "O 2.65, O 2.75, O 2.78, O 2.81, O 2.83, O 2.88, Zr 3.00, O 3.52, O 3.53", "next_site_eV": 0.0, "neighbours_there_Å": "O 2.74, O 2.75, O 2.92, O 3.01, O 3.08, O 3.15, O 3.37, O 3.43, O 3.44, O 3.56", "guest_moves_Å": 5.9, "film's_largest_move_Å": 0.8, "lesser_sites_passed": 3}], "film's_bonds_changed_at_the_end": "none", "lasting_change_in_the_film_eV": 0.0}}, "cell 2": {"search": "11 paths that a learned potential proposed, 266 pulls and 11 bands met 89 sites and 47 converged saddles, in 12,499 force calls, of which the last 4,692 gained little or nothing.", "barrier_eV": {"r²SCAN": 4.55, "r²SCAN+rVV10": 4.5, "PBEsol": 3.98, "HSE06": 4.48, "DD-PBE0": 4.5}, "r²SCAN": {"lowest_site": {"film's_bonds_changed": "none", "neighbours_Å": "O 2.85, O 2.95, O 3.02, O 3.07, O 3.09, O 3.24, O 3.37, O 3.38, O 3.59, O 3.70", "guest's_Bader_charge_e": 0.9, "cell's_moment_μB": 0, "film's_strain_energy_eV": 0.29, "atoms_within_3.6_Å_of_the_guest_xyz": "O -1.43 0.78 -2.34; O -0.61 2.62 1.21; O 1.96 -2.25 0.45; O 1.01 1.87 -2.22; O -2.53 0.49 1.70; O 2.24 2.26 0.59; Si 1.25 -2.48 1.90; O 1.29 -1.18 2.88; O -0.24 -2.96 1.61; Si -0.34 1.77 -3.04; O -0.27 1.18 3.38"}, "highest_top": {"distance_from_the_lowest_site_Å": 6.9, "film's_bonds_changed_since_then": {"broken": {"Zr–O": 5}, "made": {"Zr–O": 3}}, "neighbours_Å": "O 2.56, O 2.66, O 2.76, O 2.78, O 2.92, O 3.00, O 3.03, O 3.12", "guest's_Bader_charge_e": 0.85, "cell's_moment_μB": 0, "film's_strain_energy_eV": 2.84, "atoms_within_3.6_Å_of_the_guest_xyz": "O 0.54 0.12 -2.50; O -2.33 1.22 0.40; O 1.26 -0.22 2.44; O 1.13 -2.40 -0.83; O 1.44 2.22 1.24; O -0.73 1.49 2.50; Si 0.93 1.34 2.53; O -1.18 -1.68 -2.23; Si -2.23 0.95 1.96; O -0.54 -2.27 2.08; Si -0.87 -0.32 -3.08; Si -0.19 -2.84 -1.61; Zr 2.93 -1.65 -0.19; O -2.03 0.76 -2.69; O 2.92 -0.41 -1.88; O 3.45 0.03 0.83"}, "hops": [{"top_eV": 2.13, "neighbours_at_the_top_Å": "O 2.94, O 2.99, O 3.02, O 3.18, O 3.19, O 3.31, O 3.34, O 3.37, O 3.37, O 3.38, O 3.57", "next_site_eV": 0.68, "neighbours_there_Å": "O 2.97, O 2.99, O 3.01, O 3.02, O 3.20, O 3.28, O 3.30, O 3.32, O 3.46", "guest_moves_Å": 3.8, "film's_largest_move_Å": 1.9, "lesser_sites_passed": 2}, {"top_eV": 4.55, "neighbours_at_the_top_Å": "O 2.56, O 2.66, O 2.76, O 2.78, O 2.92, O 3.00, O 3.03, O 3.12", "next_site_eV": 1.18, "neighbours_there_Å": "O 2.76, O 2.82, O 2.86, O 2.94, O 3.07, O 3.50, O 3.69", "guest_moves_Å": 7.3, "film's_largest_move_Å": 1.2, "lesser_sites_passed": 2}], "film's_bonds_changed_at_the_end": {"broken": {"Zr–O": 5}, "made": {"Zr–O": 5}}, "lasting_change_in_the_film_eV": 0.08}}}, "run_times": ["further relaxations at one charge, in r²SCAN at the searches' cutoff, in our DFT code, 2 runs (109 atoms): 53 to 63 s each on one H100.", "a stretch of the search for hops, in r²SCAN at the searches' cutoff, in our DFT code, 4 runs (109 atoms): 297 to 746 s each on one H100.", "searches for saddles and their ends with a learned potential, and not DFT, 4 runs (109 atoms): 398 to 498 s each on one shared H100.", "saddles from proposed paths, in r²SCAN at the searches' cutoff, in our DFT code, 2 runs (109 atoms): 201 to 250 s each on one H100.", "single points in r²SCAN, with the search for lower states, in our DFT code, 6 runs (108 to 109 atoms): 162 to 461 s each on 8 vCPUs (AMD EPYC 9755).", "single points in r²SCAN, then r²SCAN+rVV10, then PBEsol, with the search for lower states, in our DFT code, 4 runs (109 atoms): 156 to 226 s each on 8 vCPUs (AMD EPYC 9755).", "single points in HSE06, then DD-PBE0, with the search for lower states, in our DFT code, 4 runs (109 atoms): 16 to 23 s each on one H100.", "relaxations of the film with the guest taken out, in r²SCAN at the searches' cutoff, in our DFT code, 2 runs (108 atoms): 322 to 343 s each on 4 vCPUs (AMD EPYC 9755)."]}